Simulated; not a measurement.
{"formula": "HgCdSe2", "space_group": "P-4m2", "property": "relaxed structure and formation energy", "method": {"name": "r²SCAN+rVV10", "program": "dft", "known_error": "On compounds with a large volume per atom in our tests, it missed measured formation enthalpies by 0.06 eV per atom and volumes by 1.7% on average. Its competing phases and elements may have used any of our builds. Put on one zero, their energies agreed within 0.13 meV per atom in nine of ten, but about one magnetic run in fifty ended in another state."}, "notes": ["A learned potential took the relaxation's first steps, and DFT finished it. No distortion of lower symmetry was looked for, except any that an order of spins or orbitals brings, so the crystal may be unstable against one.", "The hull is built from a list of measured and predicted phases of these elements, in the same method. Most of those were relaxed by a learned potential and then loosely by DFT, which in a few left the potential's cell as it was.", "The formation energy is relative to solid Hg, hcp Cd and trigonal Se.", "The relaxed crystal is itself among the listed phases, one from the Materials Project.", "With spin–orbit coupling a gap in r²SCAN+rVV10 is usually too narrow, so it needn't be nearer the real one than the gap without."], "caution": "Some of these results are doubtful; see the notes after them.", "values": {"formation_energy_eV_per_atom": -0.473, "energy_above_hull_meV_per_atom": 17, "cohesive_energy_eV_per_atom": 2.34, "band_gap_eV": 0.14, "gap_is_direct": true, "least_direct_gap_eV": 0.14, "density_g_per_cm3": 6.81, "volume_Å3_per_atom": 28.69, "magnetic_order": "none", "formation_energy_with_spin_orbit_eV_per_atom": -0.478, "band_gap_with_spin_orbit_eV": 0.0, "states_at_fermi_level_with_spin_orbit_per_eV_per_atom": 0.008, "dimensions_of_bonding": 3, "is_polar": false, "nearest_neighbours_Å": {"Cd–Se": 2.64, "Hg–Se": 2.66}, "neighbours": {"Hg": "4 Se at 2.66 Å [HgSe₄ tetrahedron]", "Cd": "4 Se at 2.64 Å [CdSe₄ tetrahedron]", "Se": "2 Cd at 2.64 Å and 2 Hg at 2.66 Å"}, "lowest_mixture_of_other_formulas": [{"formula": "CdSe", "space_group": "P6_3mc", "share_of_atoms": 0.5, "formation_energy_eV_per_atom": -0.726, "structure_is_from": "the Materials Project"}, {"formula": "HgSe", "space_group": "P3_221", "share_of_atoms": 0.5, "formation_energy_eV_per_atom": -0.254, "structure_is_from": "the Materials Project"}], "energy_above_that_mixture_meV_per_atom": 17}, "structure": {"cell": {"a": 4.336, "c": 6.105}, "sites": [["Hg", "1a", 0, 0, 0], ["Cd", "1c", 0.5, 0.5, 0.5], ["Se", "2g", 0, 0.5, 0.2529]], "relaxed_in": "r²SCAN+rVV10", "before_relaxation": {"source": "a calculated one from the Materials Project", "space_group": "P-4m2", "cell": {"a": 4.364, "c": 6.159}, "sites": [["Hg", "1a", 0, 0, 0], ["Cd", "1c", 0.5, 0.5, 0.5], ["Se", "2g", 0, 0.5, 0.253]]}}, "notes_on_the_results": {"notes": ["The values with spin–orbit coupling rest on a further run, with no atom moved. All the others leave it out. The states at the Fermi level that it has with the coupling are averaged over about 0.1 eV, and the mesh of k-points doesn't resolve so few.", "With a gap as narrow as this crystal's, r²SCAN+rVV10 can put the wrong valley lowest, as it does in Ge.", "Through its 4 Se, Hg shares corners with 4 Hg (Hg–Se–Hg 109°) and 8 Cd. Through its 4 Se, Cd shares corners with 8 Hg and 4 Cd (Cd–Se–Cd 110°).", "The HgSe in the mixture lies 24 meV per atom below its usual form, which is in space group F-43m (COD 9000047).", "Another structure of this formula, one from the Materials Project in space group R3m, lies 1 meV per atom below the crystal, which counts as a tie, and has nearly the same volume.", "No moments survive from a start with parallel spins.", "The band gap is direct, at Γ.", "With spin–orbit coupling any gap is at most 0.05 eV.", "In r²SCAN+rVV10, a gap as narrow as this crystal's is often half the real one, or less."]}, "run_times": {"relaxation_and_ground_state": ["r²SCAN+rVV10 single point, 6 runs (4 atoms): from 6 s (96 k-points) to 11 s (432 k-points) on 4 vCPUs (AMD EPYC), summing to 51 s.", "r²SCAN+rVV10 relaxation (4 atoms, 360 k-points, 5 steps): 18 s on 4 vCPUs (AMD EPYC).", "r²SCAN+rVV10 single point with band energies, 3 runs (4 atoms, 245 k-points): from 7 s (bands at 3 k-points) to 14 s (bands at 123 k-points) on 4 vCPUs (AMD EPYC), summing to 29 s.", "r²SCAN+rVV10+SOC single point with band energies (4 atoms, 96 k-points, bands at 9 k-points): 14 s on 4 vCPUs (AMD EPYC).", "r²SCAN+rVV10+SOC single point with density of states (4 atoms, 1,372 k-points): 53 s on 16 vCPUs (AMD EPYC).", "Together these used 22 vCPU-minutes."]}}